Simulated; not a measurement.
{"formula": "AgScO2", "space_group": "R-3m", "property": "vacancy", "of": {"defect": "Sc vacancy", "ends_as": "Ag on Sc's site beside a vacancy of Ag", "charge": 0}, "method": {"name": "r²SCAN supercell, relaxed in a fixed cell", "program": "dft", "known_error": "In 25 pure metals the vacancy's energy was 0.3 eV from the measured one on average and up to 1.1 eV off, and five vacancies other than O's in compounds with a gap were 0.2 to 1.1 eV too low; no alloy or metallic compound was checked, and of magnetic compounds only two oxides, whose O vacancies were 0.3 and 0.9 eV too high."}, "notes": ["It is in a supercell of 72 atoms that repeats every 10.2 Å.", "In the compound the chemical potential of Sc is at most its element's, and wherever it is lower, the vacancy costs less by as much.", "Only the neutral defect was calculated, though in a crystal with a gap a charged one may cost less.", "The remaining notes are on the crystal's structure and ground state.", "r²SCAN puts Cu's and Ag's filled d levels too high, so such a compound's gap is typically 0.8 to 1.5 eV too narrow, and can close."], "caution": "Some of these results are doubtful; see the notes after them.", "structure": {"cell": {"a": 3.204, "c": 18.604}, "sites": [["Ag", "3a", 0, 0, 0], ["Sc", "3b", 0, 0, 0.5], ["O", "6c", 0, 0, 0.1116]], "relaxed_in": "r²SCAN", "starting_structure": "a calculated one from the Materials Project"}, "values": {"formation_energy_with_its_atom_put_in_its_element_eV": 11.63, "the_same_with_no_atom_moved_eV": 14.37, "element_as": "hcp Sc (space group P6_3/mmc, ferromagnetic in r²SCAN, unlike the real metal; the moments lower that metal by about 40 meV per Sc atom)", "change_of_net_moment_muB": 1.0}, "ground_state": {"method": "r²SCAN", "program": "dft", "energy_above_hull_meV_per_atom": 0, "magnetic_order": "none"}, "notes_on_the_results": {"notes": ["Relaxing moves the nearest atoms: 6 O by between 0.08 Å inwards and 0.17 Å outwards. One Ag atom moves into the empty site and leaves its own, so the defect is an antisite beside a vacancy of Ag. The distances that shorten by 0.4 Å or more, to under 3.6 Å, are 1 Ag–O from 5.54 to 2.07 Å, 1 Ag–O from 4.52 to 2.09 Å, 1 Ag–O from 3.82 to 2.10 Å, 2 Ag–Sc from 3.61 to 3.17 Å, 2 Ag–Sc from 5.79 to 3.23 Å, 2 Ag–Sc from 4.83 to 3.24 Å and 3 more, which may include new bonds.", "The crystal's gap in r²SCAN is 2.52 eV, and the vacancy leaves 3.0 empty states in it, about 0.6 eV above the valence band.", "Many real oxides, nitrides and halides trap a hole on one or two anions beside a cation's vacancy, and a functional without exact exchange tends to spread it. So such a vacancy's empty levels may lie much deeper in the gap, and nothing here shows that it is a shallow acceptor.", "A learned potential (PET-OMat) gave DFT its first guess, and found no other low minimum by pushing the atoms around this vacancy. Three further starting structures for DFT had a new bond between two of the vacancy's anions, or one anion moved into the empty site. Those gave no clearly lower form. The potential also relaxed nearby atoms of other elements into the empty site. Only its lowest result was a further starting structure for DFT, with one Ag moved in from 3.6 Å away. That led to the lowest form. No run began with a new bond between the anions around the site that the Ag left, which might lower the form with the moved Ag. A form with the site still empty could persist behind a barrier, which wasn't calculated. Such a search can miss a still lower form. Also relaxed: the same site from its first guess, 1.43 eV higher (its largest move is O's 0.27 Å); the same site from a starting structure with bonded anions, 2.62 eV higher (its largest move is O's 0.66 Å and its shortest new contact is O–O at 1.51 Å); the same site from a starting structure with bonded anions, 2.67 eV higher (its largest move is O's 0.92 Å and its shortest new contact is O–O at 1.44 Å). Part of that comparison is only on the relaxation's coarser k-points."]}, "run_times": {"this_property": ["The learned potential PET-OMat, relaxations of a supercell with a vacancy (71 atoms, 1 defect position): 55 s on 16 vCPUs (AMD EPYC).", "r²SCAN relaxation in a fixed cell, 6 runs (71 atoms, 8 k-points): from 31 s (5 steps) to 73 s (spin-polarised, 6 steps) on 16 vCPUs (AMD EPYC), summing to 5.5 min.", "r²SCAN single point, 12 runs (71 atoms, spin-polarised): from 34 s (8 k-points) to 93 s (3×3×3 k-mesh) on 16 vCPUs (AMD EPYC), summing to 11 min.", "r²SCAN single point, 7 runs: from 3 s (4 atoms, 144 k-points) to 5.9 min (71 atoms, 8 k-points, spin-polarised) on 4 vCPUs, summing to 20 min.", "r²SCAN single point (71 atoms, 3×3×3 k-mesh, spin-polarised): 4.9 min on 16 vCPUs (Intel Xeon).", "r²SCAN relaxation in a fixed cell, 2 runs (8 k-points): 4.3 min (72 atoms, 5 steps) and 12 min (71 atoms, 8 steps) on 4 vCPUs (Intel Xeon).", "r²SCAN relaxation in a fixed cell (71 atoms, 8 k-points, spin-polarised, 5 steps): 2.0 min on 16 vCPUs (Intel Xeon).", "Together these used 9.0 vCPU-hours.", "Its runs, timed or not, include those on the perfect crystal, but not any shared ones behind its element's energy.", "Besides those, the learned potential PET-OMat, relaxations with an atom of another element moved into the empty site: 11 min on 16 vCPUs (AMD EPYC), for 64 vacancies at once."]}}